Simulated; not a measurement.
{"formula": "LaCe2Ge", "space_group": "P2_1/m", "property": "magnetic ground state among collinear orders", "method": {"name": "r²SCAN", "program": "dft", "known_error": "On compounds of Ce, Yb and the actinides in our tests, it told rightly whether a magnet has a net moment or is an antiferromagnet in 29 of 41, and gave moments to 30 of 43 that have no magnetic order. Its competing phases and elements may have used any of our builds. Put on one zero, their energies agreed within 0.13 meV per atom in nine of ten, but about one magnetic run in fifty ended in another state."}, "notes": ["The moments are spins alone, and a site's is that within a sphere whose radius is about 0.4 of its atom's shortest bond.", "A label such as Ce1 counts that element's sites, in the structure's order.", "r²SCAN leaves the 4f electron of trivalent Ce at the Fermi level, which can make an insulator a metal. A partly filled 4f shell has several states in r²SCAN, and a calculation can end in one that is up to 0.1 eV per atom above the lowest.", "The moment on Ce is the spin alone, without the orbital moment, which opposes the spin and is usually larger."], "caution": "Some of these results are doubtful; see the notes after them.", "values": {"magnetic_order": "antiferromagnetic", "kind_of_order_is_decided_in_this_method": true, "net_moment_μB_per_formula_unit": 0.0, "site_moments_μB": {"La": [0.16, -0.16], "Ce1": [0.4, -0.4], "Ce2": [0.45, -0.45], "Ge": [0.03, -0.03]}, "list_of_orders": [{"order": "spins opposed in all of the Ce1–Ce2 pairs at 3.48 Å and none at 3.52 Å (no moment on La and 0.5 μB on Ce)", "energy_meV_per_magnetic_atom": -2.7}, {"order": "the ground state's order (spins opposed in none of the Ce1–Ce2 pairs at 3.48 Å, all at 3.52 Å, none of the Ce1–La pairs at 3.63 Å and half of the Ce2–La pairs at 5.86 Å)", "energy_meV_per_magnetic_atom": -2.1}, {"order": "parallel spins (0.1 μB on La)", "energy_meV_per_magnetic_atom": 0}]}, "structure": {"cell": {"a": 4.448, "b": 4.365, "c": 11.474, "beta": 100.09}, "sites": [["La", "2e", 0.2012, 0.25, 0.3941], ["Ce", "2e", 0.5049, 0.25, 0.12], ["Ce", "2e", 0.8853, 0.25, 0.8807], ["Ge", "2e", 0.3196, 0.25, 0.682]], "relaxed_in": "r²SCAN", "starting_structure": "a calculated one from the Alexandria database"}, "ground_state": {"method": "r²SCAN", "program": "dft", "energy_above_hull_meV_per_atom": 25}, "notes_on_the_results": {"notes": ["By their coarse meshes of k-points, the list's energies can be several meV off.", "Spins are parallel out to 2.79 Å, and opposed in 1/3 of the Ce1–Ce2 pairs at 3.48 Å and in all of the Ce1–Ce1 pairs at 3.51 Å. The spins form (001) layers 2.7 to 8.6 Å apart, two up and two down. DFT often gives a metal weak moments that the real one lacks, so this one's may not be real.", "This is the lowest state found from 26 collinear starts. The list's distances and energies, per Ce, are from rougher runs with fewer k-points, on the structure relaxed from parallel spins. With the two compared states relaxed and with the full k-points, this state lies 4.2 meV per Ce below parallel spins. The list leaves out further states, from +2.3 up."]}}